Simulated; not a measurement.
{"formula": "Cu10Te4S13", "space_group": "Cm", "property": "point defect", "of": {"defect": "Cu on Te's site", "site": ["Te", "2a", 0.2112, 0, 0.5283]}, "method": {"name": "HSE06 supercell at one k-point, with the atoms held where r²SCAN left them after a search in PBEsol, and corrected for its size", "program": "VASP 6.6.1, with our DFT code for the band gap and the permittivities, our DFT code for the step to the valence-band top, and pydefect 0.10.1 for the correction", "known_error": "This sort of defect wasn't checked systematically, but donors' levels deeper than 0.1 eV were 0.3 eV from measured ones on average, and anion vacancies' 0.5 eV. Any check of this hybrid's levels against measurement, here or in the notes, used r²SCAN's step from the supercell's highest filled level to the valence-band top. None was repeated with the hybrid's own step, which is used here. That step is calculated in our DFT code, and is taken to be the same in VASP."}, "notes": ["Each charge's spin was chosen at a k-point that splits degenerate levels, and in PBEsol unless another came close there, so a higher one may be the true one. Only the nearest neighbours are listed, so longer bonds may be left out.", "The remaining notes are on the crystal's structure and ground state.", "r²SCAN puts Cu's and Ag's filled d levels too high, so such a compound's gap is typically 0.6 to 1.1 eV too narrow, and can close."], "caution": "Some of these results are doubtful; see the notes after them.", "values": {"host_band_gap_eV": 1.25, "stable_charges": [0, -1, -2], "further_charges_may_be_stable": true, "transition_levels": [{"charges": "0/-1", "above_valence_band_eV": null, "below_conduction_band_eV": null}, {"charges": "-1/-2", "above_valence_band_eV": 1.06, "below_conduction_band_eV": 0.19}]}, "structure": {"cell": {"a": 10.142, "b": 14.619, "c": 8.914, "beta": 124.49}, "sites": [["Cu", "2a", 0, 0, 0], ["Cu", "2a", 0.4311, 0, 0.9897], ["Cu", "4b", 0.0952, 0.3742, 0.7456], ["Cu", "4b", 0.2147, 0.2545, 0.4976], ["Cu", "4b", 0.3305, 0.1098, 0.2265], ["Cu", "4b", 0.3356, 0.3747, 0.2451], ["Te", "2a", 0.2112, 0, 0.5283], ["Te", "2a", 0.6991, 0, 0.4696], ["Te", "4b", 0.4698, 0.2646, 0.9831], ["S", "2a", 0.2286, 0, 0.02], ["S", "2a", 0.7419, 0, 0.7711], ["S", "2a", 0.9631, 0, 0.2229], ["S", "4b", 0.0781, 0.3867, 0.9921], ["S", "4b", 0.1995, 0.2363, 0.7438], ["S", "4b", 0.3419, 0.1263, 0.4807], ["S", "4b", 0.3693, 0.3747, 0.5203], ["S", "4b", 0.453, 0.2401, 0.2453]], "relaxed_in": "r²SCAN", "starting_structure": "a calculated one from the Open Quantum Materials Database"}, "ground_state": {"method": "r²SCAN", "program": "our DFT code", "energy_above_hull_meV_per_atom": 19, "magnetic_order": "none"}, "notes_on_the_results": {"notes": ["Charges from +3 to −3 were calculated, in a supercell of 54 atoms whose images lie 10.1 Å apart. There, at one mean-value k-point, away from Γ, VASP relaxed 27 defect structures with PBEsol, and then, with r²SCAN, the best at each charge that the defect held. A relaxation stops, often at its first step in the second functional, once it is predicted to gain under 4 meV more in the first or 8 meV in the second, and that gain is counted. One that runs out of steps may have up to 50 meV left. The size correction (after Kumagai and Oba) uses a static permittivity of 12.5 to 13.7 by axis. Of three sites it is on the one that is lowest at a charge of −3, by 0.03 and 0.23 eV in PBEsol. Its other charges were started only there, and on another site its levels may differ.", "VASP then ran HSE06 on four of the defect's structures and on the perfect cell, with the atoms held. Those are the states that were stable in r²SCAN or might become so, with any other spin that lay lowest in PBEsol but that neither of the two could hold, and the hybrid hasn't tested any other charge. The valence-band top is the perfect cell's highest level, moved by HSE06's own step from its k-point to the true top, and the gap of 1.2 eV is HSE06's by our DFT code. These values leave out spin–orbit coupling, which narrows the ground state's gap by 0.02 eV. The step from the perfect cell's highest filled level to the valence-band top is 0.29 eV, by two HSE06 runs in our DFT code on r²SCAN's structures: the perfect supercell at its one k-point, and the crystal's own cell on a k-mesh. Having only one k-point shifts that level, usually downwards through the exact exchange, and counting the step from it cancels that error.", "A carrier that is widely spread in r²SCAN isn't shown to be localised in the hybrid. In so small a cell its exchange with itself and the size correction then make its level too deep, so that isn't settled. In our tests such acceptors came out 0.15 to 0.35 eV deeper than measured.", "As the Fermi level rises through the gap, the defect's charge goes from 0 to −1, then −2. (0/−1) isn't settled, and came out 0.43 eV above the valence-band top and 0.82 eV below the conduction-band bottom. (−1/−2) lies 1.06 eV above the valence-band top and 0.19 eV below the conduction-band bottom. No positive state was found to be stable in the gap.", "At a charge of −2, with one unpaired electron and 49% of the atoms' spin on one Cu and one S, it has 3 S at 2.18 to 2.22 Å, where Te had 3 S at 2.45 Å, and lies 1.3 Å off the site. At a charge of −1, with two unpaired electrons and 52% of the atoms' spin on one Cu and three S, it has 3 S at 2.19 Å, where Te had 3 S at 2.45 Å, and lies 1.4 Å off the site. At a charge of 0, with three unpaired electrons and 53% of the atoms' spin on three Cu and three S, it has 3 S at 2.19 Å and 2 Cu at 2.61 Å, where Te had 3 S at 2.45 Å, and lies 1.4 Å off the site.", "At a charge of −2, HSE06 leaves a force of 0.7 eV/Å, net of any in the perfect cell, on an atom, so that state might gain up to some tenths of an eV by relaxing.", "Where Cu has a partly filled d or f shell, its levels are less sure, since its structures and spins come from semilocal functionals, and a hybrid too can misplace such a shell. That near the conduction-band bottom, and at so high a charge, (−1/−2) may not lie in the gap at all, given the error of the correction for the cell's size.", "The closed shell at a charge of −3 didn't come out stable, but may be, since in r²SCAN the size correction and the valence-band top's move to HSE06's come to over two thirds of its level's height.", "In r²SCAN another spin lay about as low at a charge of −1. The hybrid may not have been run with that spin, so such a charge may be more stable than it seems here."]}, "run_times": {"this_property": ["Our DFT code, HSE06 single point with band energies (27 atoms, 3×3×3 k-mesh, bands at 5 k-points): 6.3 min on 32 vCPUs (AMD EPYC).", "Our DFT code, r²SCAN single point with band energies (27 atoms, 32 k-points, bands at 4 k-points): 13 s on 16 vCPUs (AMD EPYC).", "Our DFT code, r²SCAN DFPT Γ-point phonons, permittivity and Born charges with their ground state (27 atoms, 45 k-points, 135-point k-mesh for the density and further k-points of its own for the field's response): 14 min on 16 vCPUs (AMD EPYC).", "pydefect, finite-size charge corrections, 34 runs: 2 to 3 s each on 4 vCPUs (AMD EPYC), summing to 82 s.", "Our DFT code, HSE06 single point of the perfect supercell for the step to the valence-band top (54 atoms, 1 k-point): 37 s on 16 vCPUs (Intel Xeon).", "Our DFT code, HSE06 single point with band edges for the step to the valence-band top (27 atoms, 64 k-points): 2.9 min on 16 vCPUs (Intel Xeon).", "Its runs, timed or not, include those on the perfect crystal, and the semilocal search for the defect's structures."]}}